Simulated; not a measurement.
{"series": "H atoms through openings in graphene", "what_changes": "the opening", "about": "These values are gathered from the members' own records, and the series may have further members that aren't given here. A pair of members is compared in the methods that have both. The methods disagree on it if two put it in opposite orders, each by more than any stated margin, and it's otherwise too close to tell if one is within that margin. Signs are counted likewise. A percentage is null where the mean size is within the margin. Agreement between methods doesn't show that they're right.", "quantities": [{"quantity": "the barrier for one neutral atom to pass through, from where it lands on the upper face (0 where it falls into the opening; a low one can hide a deep trap, as it leaves out the energy to get away), in eV", "methods_and_checks": ["Plane-wave PAW DFT in VASP 6.6.1, on a neutral, free-standing sheet. r²SCAN+rVV10 (in TaS₂ and NbS₂, rev-vdW-DF2) relaxed the minima and paths, which the learned potential PET-MAD-S 1.6 proposed, and the other functionals are single points at its structures. Energies are static, with no zero-point terms. This kind missed its only measured barrier: r²SCAN+rVV10 gives 4.2 eV for H through flat graphene, four times the 1.0 eV that one lab infers for it (Sun et al., arXiv:1912.09220), perhaps of another process. H's binding to graphene is within 3% of a value inferred from its lifetime on graphite, and Si's bond in graphene's vacancy within 4% of its imaged length. Six of seven observed sites or moments are right. The exception is H on h-BN, which is seen on B in a thin film, and here rests unbonded. Nothing is checked for the chalcogenides, or for a barrier at a defect. The search can miss a lower path or minimum. Two random cases that were searched again, harder and from another seed, gave the same within 1 meV, which is too few to say how often. The cell's size is still untested for atoms. The other functionals are at the main one's lattice constant, so part of their spread is strain. In graphene and h-BN, RPBE gains about 0.8 eV for each Å by which the sheet's bonds lengthen in all, which can be most of a low barrier, and rev-vdW-DF2 a third of that. "], "members": [{"member": "a 21.8° tilt boundary of pentagons and heptagons", "note": "In r²SCAN+rVV10 the top lies 1.3 eV over the free atom, so a landed atom leaves the sheet more easily than it passes, unless leaving has as high a barrier, which wasn't calculated.", "r²SCAN+rVV10": 2.98, "HSE06+D3(BJ)": 3.19, "rev-vdW-DF2": 3.04, "RPBE+D3(0)": 2.91}, {"member": "a Stone–Wales defect", "note": "In r²SCAN+rVV10 the top lies 1.0 eV over the free atom, so a landed atom leaves the sheet more easily than it passes, unless leaving has as high a barrier, which wasn't calculated.", "r²SCAN+rVV10": 2.9, "HSE06+D3(BJ)": 2.99, "rev-vdW-DF2": 3.08, "RPBE+D3(0)": 3.12}, {"member": "no defect", "note": "In r²SCAN+rVV10 the top lies 3.4 eV over the free atom, so a landed atom leaves the sheet more easily than it passes, unless leaving has as high a barrier, which wasn't calculated.", "r²SCAN+rVV10": 4.22, "HSE06+D3(BJ)": 4.3, "rev-vdW-DF2": 4.13, "RPBE+D3(0)": 4.21}, {"member": "a single C vacancy", "note": "In r²SCAN+rVV10 the top lies 3.7 eV under the free atom, so the barrier and any rate are only those of moving between two bound sites, and not of getting free. In r²SCAN+rVV10 the opening holds the atom 3.4 eV more tightly than the perfect sheet's face does, so getting away costs more than passing. At the top the sheet's bonds are 0.42 Å shorter in all than at the landing. By a fit across our cases, that alone raises RPBE+D3(0)'s value by about 0.3 eV, as the sheet isn't at its own lattice constant, so the spread here isn't that of the fully relaxed methods.", "r²SCAN+rVV10": 0.53, "HSE06+D3(BJ)": 0.46, "rev-vdW-DF2": 0.62, "RPBE+D3(0)": 0.78}, {"member": "a single C vacancy whose 3 rim atoms are replaced by N", "note": "From above the atom relaxes as far as it does from below, so no barrier was found on the way in. What holds it back is the depth of its minimum. In r²SCAN+rVV10 the opening holds the atom 4.0 eV more tightly than the perfect sheet's face does, so getting away costs more than passing.", "r²SCAN+rVV10": 0.0}, {"member": "a divacancy", "note": "A trap lies on the path, out of which the atom has to climb about 0.4 eV in r²SCAN+rVV10, more than the barrier from above. In r²SCAN+rVV10 the top lies 2.3 eV under the free atom, so the barrier and any rate are only those of moving between two bound sites, and not of getting free. In r²SCAN+rVV10 the opening holds the atom 1.9 eV more tightly than the perfect sheet's face does, so getting away costs more than passing.", "r²SCAN+rVV10": 0.08, "HSE06+D3(BJ)": 0.13, "rev-vdW-DF2": 0.16, "RPBE+D3(0)": 0.21}, {"member": "a divacancy rebuilt as three pentagons and three heptagons", "r²SCAN+rVV10": 2.67, "HSE06+D3(BJ)": 2.87, "rev-vdW-DF2": 2.72, "RPBE+D3(0)": 2.81}, {"member": "a divacancy whose 4 rim atoms are replaced by N", "note": "From above the atom relaxes as far as it does from below, so no barrier was found on the way in. What holds it back is the depth of its minimum. In r²SCAN+rVV10 the opening holds the atom 3.1 eV more tightly than the perfect sheet's face does, so getting away costs more than passing.", "r²SCAN+rVV10": 0.0}, {"member": "a divacancy whose 4 rim atoms are replaced by N and O in turn", "note": "From above the atom relaxes as far as it does from below, so no barrier was found on the way in. What holds it back is the depth of its minimum. Another drop stopped further out, at a height of 2.0 Å and 3.2 eV higher in r²SCAN+rVV10, and the hop in from there wasn't climbed. In r²SCAN+rVV10 the opening holds the atom 2.3 eV more tightly than the perfect sheet's face does, so getting away costs more than passing.", "r²SCAN+rVV10": 0.0}, {"member": "a divacancy whose 4 rim atoms are replaced by O", "note": "There is no barrier to give, as no path gave a reliable top. The roughly relaxed images of a path with no reliable top rise to about 2.4 eV over the upper landing, in r²SCAN+rVV10 on the quicker settings, though they may have skipped a higher point, or lie over a lower way."}, {"member": "a trivacancy", "note": "From above the atom relaxes as far as it does from below, so no barrier was found on the way in. What holds it back is the depth of its minimum. In r²SCAN+rVV10 the opening holds the atom 4.1 eV more tightly than the perfect sheet's face does, so getting away costs more than passing.", "r²SCAN+rVV10": 0.0}, {"member": "a four-atom hole (one C and its three neighbours)", "note": "There is no barrier to give, as no path gave a reliable top. The roughly relaxed images of a path with no reliable top rise to about 0.4 eV over the upper landing, in r²SCAN+rVV10 on the quicker settings, though they may have skipped a higher point, or lie over a lower way."}, {"member": "a six-atom hole (one ring)", "note": "From above the atom relaxes as far as it does from below, so no barrier was found on the way in. What holds it back is the depth of its minimum. In r²SCAN+rVV10 the opening holds the atom 4.1 eV more tightly than the perfect sheet's face does, so getting away costs more than passing.", "r²SCAN+rVV10": 0.0}, {"member": "a six-atom hole (one ring) whose 6 rim atoms are replaced by N", "note": "From above the atom relaxes as far as it does from below, so no barrier was found on the way in. What holds it back is the depth of its minimum. Another drop stopped further out, at a height of 1.2 Å and 3.3 eV higher in r²SCAN+rVV10, and the hop in from there wasn't climbed. In r²SCAN+rVV10 the opening holds the atom 2.6 eV more tightly than the perfect sheet's face does, so getting away costs more than passing.", "r²SCAN+rVV10": 0.0}, {"member": "a six-atom hole (one ring) whose 6 rim atoms are replaced by O", "note": "There is no barrier to give, as no path gave a reliable top. The roughly relaxed images of a path with no reliable top rise to about 1.6 eV over the upper landing, in r²SCAN+rVV10 on the quicker settings, though they may have skipped a higher point, or lie over a lower way."}, {"member": "a six-atom hole (one ring) whose 6 rim atoms each carry one H", "note": "The guest is one of the sheet's own elements, so it can fill an empty site, or change places with one of the sheet's atoms. Only its own passage was searched, and such an exchange may be far easier, so no rate is given. On this very path the guest pushes a like atom out of the lower face, and the highest point that was calculated before that lies only 0.0 eV over the landing, in r²SCAN+rVV10 on the quicker settings. So the element probably gets through far more easily than the barrier suggests, which is only that for the same atom to come out.", "r²SCAN+rVV10": 2.1, "HSE06+D3(BJ)": 2.14, "rev-vdW-DF2": 2.15, "RPBE+D3(0)": 2.11}]}, {"quantity": "the atom's binding energy in the deepest minimum that was found at the opening with the sheet's atoms in their places, from the free atom (positive where it binds), in eV", "methods_and_checks": ["Plane-wave PAW DFT in VASP 6.6.1, on a neutral, free-standing sheet. r²SCAN+rVV10 (in TaS₂ and NbS₂, rev-vdW-DF2) relaxed the minima and paths, which the learned potential PET-MAD-S 1.6 proposed, and the other functionals are single points at its structures. Energies are static, with no zero-point terms. This kind missed its only measured barrier: r²SCAN+rVV10 gives 4.2 eV for H through flat graphene, four times the 1.0 eV that one lab infers for it (Sun et al., arXiv:1912.09220), perhaps of another process. H's binding to graphene is within 3% of a value inferred from its lifetime on graphite, and Si's bond in graphene's vacancy within 4% of its imaged length. Six of seven observed sites or moments are right. The exception is H on h-BN, which is seen on B in a thin film, and here rests unbonded. Nothing is checked for the chalcogenides, or for a barrier at a defect. The search can miss a lower path or minimum. Two random cases that were searched again, harder and from another seed, gave the same within 1 meV, which is too few to say how often. The cell's size is still untested for atoms. The other functionals are at the main one's lattice constant, so part of their spread is strain. In graphene and h-BN, RPBE gains about 0.8 eV for each Å by which the sheet's bonds lengthen in all, which can be most of a low barrier, and rev-vdW-DF2 a third of that. "], "members": [{"member": "a 21.8° tilt boundary of pentagons and heptagons", "r²SCAN+rVV10": 1.63, "HSE06+D3(BJ)": 1.59, "rev-vdW-DF2": 1.8, "RPBE+D3(0)": 1.76}, {"member": "a Stone–Wales defect", "r²SCAN+rVV10": 1.86, "HSE06+D3(BJ)": 1.8, "rev-vdW-DF2": 1.97, "RPBE+D3(0)": 1.87}, {"member": "no defect", "r²SCAN+rVV10": 0.85, "HSE06+D3(BJ)": 0.77, "rev-vdW-DF2": 0.95, "RPBE+D3(0)": 0.83}, {"member": "a single C vacancy", "r²SCAN+rVV10": 4.23, "HSE06+D3(BJ)": 4.28, "rev-vdW-DF2": 4.47, "RPBE+D3(0)": 4.4}, {"member": "a single C vacancy whose 3 rim atoms are replaced by N", "r²SCAN+rVV10": 4.83, "HSE06+D3(BJ)": 4.9, "rev-vdW-DF2": 4.85, "RPBE+D3(0)": 4.61}, {"member": "a divacancy", "r²SCAN+rVV10": 2.71, "HSE06+D3(BJ)": 2.66, "rev-vdW-DF2": 2.32}, {"member": "a divacancy rebuilt as three pentagons and three heptagons", "r²SCAN+rVV10": 2.65, "HSE06+D3(BJ)": 2.76, "rev-vdW-DF2": 2.65, "RPBE+D3(0)": 2.49}, {"member": "a divacancy whose 4 rim atoms are replaced by N", "r²SCAN+rVV10": 3.96, "HSE06+D3(BJ)": 3.92, "rev-vdW-DF2": 3.97, "RPBE+D3(0)": 3.74}, {"member": "a divacancy whose 4 rim atoms are replaced by N and O in turn", "r²SCAN+rVV10": 3.19, "HSE06+D3(BJ)": 3.17, "rev-vdW-DF2": 3.22, "RPBE+D3(0)": 3.0}, {"member": "a divacancy whose 4 rim atoms are replaced by O", "r²SCAN+rVV10": 2.19, "HSE06+D3(BJ)": 2.18, "rev-vdW-DF2": 2.27, "RPBE+D3(0)": 2.15}, {"member": "a trivacancy", "r²SCAN+rVV10": 4.92, "HSE06+D3(BJ)": 4.99, "rev-vdW-DF2": 5.08, "RPBE+D3(0)": 4.89}, {"member": "a four-atom hole (one C and its three neighbours)", "r²SCAN+rVV10": 2.73, "HSE06+D3(BJ)": 2.79, "rev-vdW-DF2": 2.74, "RPBE+D3(0)": 2.56}, {"member": "a six-atom hole (one ring)", "r²SCAN+rVV10": 4.93, "HSE06+D3(BJ)": 5.03, "rev-vdW-DF2": 5.09, "RPBE+D3(0)": 4.91}, {"member": "a six-atom hole (one ring) whose 6 rim atoms are replaced by N", "r²SCAN+rVV10": 3.43, "HSE06+D3(BJ)": 3.35, "rev-vdW-DF2": 3.5, "RPBE+D3(0)": 3.27}, {"member": "a six-atom hole (one ring) whose 6 rim atoms are replaced by O", "r²SCAN+rVV10": 1.56, "HSE06+D3(BJ)": 1.49, "rev-vdW-DF2": 1.59, "RPBE+D3(0)": 1.46}, {"member": "a six-atom hole (one ring) whose 6 rim atoms each carry one H", "HSE06+D3(BJ)": 1.96, "rev-vdW-DF2": 2.04, "RPBE+D3(0)": 1.93}]}]}